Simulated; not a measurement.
{"formula": "Pm2Br5", "space_group": "P2_1/m", "property": "effective masses", "method": {"name": "r²SCAN+rVV10 without spin–orbit coupling or phonons, as the bare bands' conductivity masses, averaged over each edge's carriers at 300 K", "program": "Our DFT code and BoltzTraP2 26.3.1", "known_error": "We have no test on magnets or on bands as narrow as its holes', whose masses depend strongly on the functional, and whose real carriers often hop as small polarons."}, "notes": ["A carrier's mass is the harmonic mean over directions.", "The distance to the next band is the least at one k-point, among the states within 0.1 eV of the edge.", "Real 4f levels, which are left out, can lie within the gap, and then take the place of a band edge.", "The moments are held in their order, which a real crystal may have lost at 300 K. Another order, even of nearly the same energy, can halve or double a heavy mass.", "Values are capped at 50 mₑ. A heavier mass is only rough, and the interpolation's noise can make it far too light.", "The remaining notes are on the crystal's structure and ground state.", "Pm is calculated as trivalent, with its 4f electrons held in the core, so their moment and levels are left out. Its PAW file is pslibrary's, regenerated with an added f projector that was set by agreement with VASP.", "Going by its neighbours Nd and Sm, Pm is probably divalent in salts such as its diiodide, but is held trivalent here. This crystal's salt-forming anions can't take three electrons from each Pm, so it may really hold Pm²⁺, with another gap, volume and energy, or lie above a mixture that does.", "r²SCAN+rVV10 can choose the wrong magnetic order, or give one to a crystal that really has none."], "caution": "The crystal's structure or ground state is in some doubt; see the notes after the results.", "structure": {"cell": {"a": 7.821, "b": 4.089, "c": 13.214, "beta": 90.51}, "sites": [["Pm", "2e", 0.0785, 0.25, 0.341], ["Pm", "2e", 0.583, 0.25, 0.8407], ["Br", "2e", 0.147, 0.25, 0.1189], ["Br", "2e", 0.1634, 0.25, 0.7265], ["Br", "2e", 0.4548, 0.25, 0.3209], ["Br", "2e", 0.648, 0.25, 0.0711], ["Br", "2e", 0.8078, 0.25, 0.5099]], "relaxed_in": "r²SCAN+rVV10", "starting_structure": "a guess, made by putting other elements into another crystal's structure, and relaxing or resizing it with learned potentials"}, "values": {"electron_mass_mₑ": 1.8, "electron_masses_by_direction_mₑ": {"along b": 0.85, "at 28° from [10−1]": 3.7, "along [101]": 5.1}, "electron_density_of_states_mass_mₑ": 1.9, "effective_density_of_conduction_states_at_300_K_per_cm3": 6.3e+19, "distance_to_the_next_conduction_band_of_its_spin_eV": 0.0, "hole_mass_mₑ": 7.1, "hole_masses_by_direction_mₑ": {"along b": 2.5, "at 2° from c": 48, "at 2° from the normal to the bc plane": "over 50"}, "hole_density_of_states_mass_mₑ": 8.5, "effective_density_of_valence_states_at_300_K_per_cm3": 6.2e+20, "distance_to_the_next_valence_band_of_its_spin_eV": 0.0}, "ground_state": {"method": "r²SCAN+rVV10", "program": "our DFT code", "energy_above_hull_meV_per_atom": 0, "magnetic_order_without_4f_moments": "antiferromagnetic", "kind_of_order_is_decided_in_this_method": false}, "notes_on_the_results": {"notes": ["Holes: 2.52 mₑ along b, 48.3 at 2° from c and 160 at 2° from the normal to the bc plane, with a harmonic mean of 7.07. Their density-of-states mass, with all bands and valleys, is 8.49 mₑ. At the edge's own wavevector, the next band of its spin lies 0.05 eV lower. Among the states within 0.1 eV of the edge, that vertical distance falls to zero.", "The magnetic cell is twice as large as the crystal's primitive cell. That folds the bands, so the next band can be the same one, brought from another wavevector.", "The remaining notes are on the crystal's structure and ground state.", "The magnetic order is undecided, since the lowest states are too close to rank with confidence.", "The gap depends on the order: in r²SCAN+rVV10 and on the same k-points, another state, with a net moment of 1.0 μB per formula unit, has a gap that is 0.23 eV narrower."]}, "run_times": {"this_property": ["Our DFT code, r²SCAN+rVV10 single point with band energies, 6 runs (28 atoms, 48 k-points, spin-polarised): from 27 s (bands at 1 k-point) to 4.8 min (bands at 320 k-points) on 16 vCPUs, summing to 13 min.", "BoltzTraP2, band interpolation and Boltzmann transport (28 atoms, 10 bands, 308 irreducible k-points): 3 s on 4 vCPUs (Intel Xeon).", "Together these used 3.4 vCPU-hours."]}}